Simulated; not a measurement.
{"title": "Diffusion of Ru through IrSi, by Ir vacancies", "series": ["Guests in IrSi, on the Ir site", "Ru in silicides, on a metal's site"], "method": "Plane-wave PAW DFT in our DFT code, in a neutral periodic cell of the ideal crystal, of fixed size, at 0 K, with no zero-point energy or spin–orbit coupling. The learned potential PET-OMat-S 1.0 proposed starting structures, and gives none of the values. r²SCAN relaxed them with quicker settings: a 2×2×2 k-mesh, a smearing of 0.2 eV, coarser grids, larger cores for a host's late metals, and plane waves that fade out around 390 eV. r²SCAN's energies are single points at those structures, on a 6×6×5 mesh (interpolated from a coarser one) with that cutoff at 570 eV and a search for lower electronic and magnetic states, and are extrapolated from a smearing of 0.1 eV to none. PBEsol, RPBE and optB86b-vdW gave single points on the coarse mesh, with spin only where r²SCAN has moments and with those structures stretched to each one's own lattice, and take r²SCAN's correction for the mesh.", "search": "The potential found 16 forms and tried 72 paths between them. r²SCAN then made 17 relaxations, screened the saddles that could matter by single points, and made 21 climbing-image elastic bands, from bent starts. No saddle's vibrations were calculated. The search allows one vacancy, within 5.1 Å of the guest, and at most one host atom on a wrong site, so it leaves out clusters of vacancies. This is diffusion through the perfect lattice, while in a real film grain boundaries are often much faster.", "definitions": "The migration barrier is the highest saddle of the lowest path found on which the guest can travel without end, over the defect's lowest form. The pair has to travel as a whole, so the vacancy must also get round the guest, or leave it and come back. A binding energy is positive where the two attract. The activation energies are the highest saddle over the lone guest on its site, with and without the cost of making the vacancy, and hold at low temperature while few guests are paired. But where a vacancy costs less than the binding energy, most guests on these sites are paired in equilibrium, so the one with equilibrium vacancies counts from the pair, and equals the migration barrier. Clusters aren't allowed for. A guest that prefers another sort of site has to pay that difference too. A removed host atom goes to a reservoir at either of two limits. Each is where the host meets that pure element (face-centred cubic Ir; diamond-cubic Si) or, if that comes first, where the other element's vacancies cost nothing. Each method has its own limits, which are named as in r²SCAN. These are outer bounds, which ignore antisites, the host's other compounds and any that the guest would form. A relaxation volume is by how much the defect would swell the crystal at a fixed shape (which the bulk modulus also assumes), and directions are on the conventional cell's three axes.", "known_errors": "Against measurements, the main method's activation energies with equilibrium vacancies, taken at a pure element's chemical potential or midway between the two and not at these records' narrower limits, were 51% off on average (2.25 eV, and at worst 101% too high, for Mo in MoSi₂) for 10 cases in TiC, ZrC, NbC, NiAl, MoSi₂, TiSi₂, CoSi₂ and TiN, and 9 were too high. That misses our mark for the values. The other functionals erred alike. The cell's size and the search's limits explain a part. The rest, which wasn't tested, is probably that real samples are off stoichiometry, and diffuse by clusters of defects or along boundaries. So diffusion in a real film may be many decades faster. The barrier wasn't checked apart from the other terms. In tests, a final mesh 1.6 times as dense moved 9 barriers by 0.01 eV on average (0.4% of their size, and 0.03 eV at most), and 21 vacancies' formation energies by 0.03 eV on average (1.4% of their size, and 0.13 eV at most). Cells of twice the size moved 14 barriers by 0.09 eV on average (3.0% of their size, and 0.39 eV at most), and 12 vacancies' formation energies by 0.07 eV on average (2.3% of their size, and 0.29 eV at most). VASP in our DFT code's place moved 7 barriers by 0.01 eV on average (0.3% of their size, and 0.02 eV at most), and 4 vacancies' formation energies by 0.01 eV on average (0.3% of their size, and 0.02 eV at most). The search can miss a lower path or form. Of 53 routes that a test searched again, twice as hard and with other potentials, 4 ended with a saddle or a resting form over 0.1 eV lower, and 2 with one that much higher, by up to 23% of the barrier. Binding energies are less sure in proportion. The denser mesh moved 7 of them by 0.03 eV on average (9% of their size, and 0.06 eV at most), and the larger cells moved 10 by 0.04 eV (10%, and 0.14 eV at most).", "doubts": ["Some of these results are doubtful; see the notes after them."], "host": {"name": "IrSi", "structure": "MnP type", "space_group": "Pnma (62)", "r²SCAN lattice constants, Å": [5.54, 3.259, 6.265], "r²SCAN bulk modulus, GPa": 242, "supercell": "96 sites, at least 11.61 Å from their images", "formation energy, eV per atom": {"r²SCAN": -0.73, "PBEsol": -0.73, "RPBE": -0.66, "optB86b-vdW": -0.65}, "r²SCAN mean Bader charges, e": {"Ir": -1.32, "Si": 1.32}, "r²SCAN chemical potentials, in eV from the pure elements'": {"Ir-rich": {"Ir": 0.0, "Si": -1.46}, "Si-rich": {"Ir": -1.46, "Si": 0.0}}}, "values": {"migration barrier, eV": {"r²SCAN": 2.9, "PBEsol": 2.96, "RPBE": 2.6, "optB86b-vdW": 2.59}, "vacancy's formation energy, eV": {"against pure Ir": {"r²SCAN": 1.83, "PBEsol": 1.8, "RPBE": 1.65, "optB86b-vdW": 1.65}, "Ir-rich": {"r²SCAN": 1.83, "PBEsol": 1.8, "RPBE": 1.65, "optB86b-vdW": 1.65}, "Si-rich": {"r²SCAN": 0.37, "PBEsol": 0.34, "RPBE": 0.32, "optB86b-vdW": 0.36}}, "activation energy with equilibrium vacancies, eV": {"Ir-rich": {"r²SCAN": 4.71, "PBEsol": 4.72, "RPBE": 4.21, "optB86b-vdW": 4.2}, "Si-rich": {"r²SCAN": 3.24, "PBEsol": 3.26, "RPBE": 2.88, "optB86b-vdW": 2.91}}, "binding energy of the lowest pair, eV": {"r²SCAN": 0.03, "PBEsol": 0.04, "RPBE": 0.04, "optB86b-vdW": 0.04}, "activation energy at a fixed concentration of vacancies, eV": {"r²SCAN": 2.87, "PBEsol": 2.92, "RPBE": 2.56, "optB86b-vdW": 2.55}, "r²SCAN binding energy of a pair 4.48 Å apart, partly with the quicker settings, eV": 0.02, "the path's highest hop that moves the guest": {"in which": "the guest moves 2.13 Å", "its top over the lowest pair, eV": {"r²SCAN": 2.64, "PBEsol": 2.82, "RPBE": 2.44, "optB86b-vdW": 2.52}}, "directions": "That barrier is for travel within the (1 0 0) plane or any equivalent. A vacancy that goes further than 5.1 Å from the guest wasn't tried, and might open more directions at that barrier.", "migration barrier in all three dimensions (an upper bound), eV": {"r²SCAN": 3.1, "PBEsol": 3.24, "RPBE": 2.79, "optB86b-vdW": 2.9}, "agreement": "r²SCAN, PBEsol, RPBE and optB86b-vdW put the migration barrier from 2.59 to 2.96 eV, a spread of 13% of r²SCAN's value."}, "rates": {"about": "Each is log₁₀ of a rate in s⁻¹, as ν exp(−E/kT) with that functional's energy. ν is 2.9 THz, the frequency in a sine-shaped well of the limiting hop's r²SCAN height, length and mass. That leaves out the entropy and the number of equivalent hops, which can add two or more decades, and an error of 0.1 eV is 0.75 decades at 400 °C.", "one pair's passages over the highest saddle": {"100 °C": {"r²SCAN": -26.7, "PBEsol": -27.6, "RPBE": -22.7, "optB86b-vdW": -22.5}, "400 °C": {"r²SCAN": -9.3, "PBEsol": -9.7, "RPBE": -7.0, "optB86b-vdW": -6.9}, "800 °C": {"r²SCAN": -1.2, "PBEsol": -1.5, "RPBE": 0.3, "optB86b-vdW": 0.3}}}, "the lowest form, in r²SCAN": {"form": "The guest is on a site of Ir, 0.06 Å from its centre. Empty site: Ir (4.0 Å from the guest).", "guest's nearest atoms' distances, Å": {"Si": [2.38, 2.39, 2.44, 2.47, 2.55, 2.56], "Ir": [2.83, 2.87, 3.06, 3.08]}, "guest's Bader charge, e": -0.57, "guest's Bader volume, Å³": 16.2, "guest's moment, μB": 0.0, "relaxation volume, Å³": -4.9, "atoms around the guest (x y z from it, Å)": "Si -1.16 1.55 1.38; Si -1.05 -1.60 1.45; Si 1.01 0.00 2.23; Si -1.78 -0.01 -1.70; Si 1.76 1.60 -0.92; Si 1.74 -1.61 -0.96; Ir 2.78 -0.03 0.52; Ir -2.82 -0.06 0.52; Ir -0.04 1.63 -2.60; Ir -0.04 -1.59 -2.63; Ir -0.02 3.10 0.04; Ir -0.02 -3.15 -0.04"}, "the highest saddle, in r²SCAN": {"on a hop in which": "an atom of Ir moves 2.9 Å", "that atom's nearest atoms' distances, Å": {"Si": [2.29, 2.31, 2.5, 2.67], "Ru": [2.73]}, "guest's nearest atoms' distances, Å": {"Si": [2.32, 2.37, 2.41, 2.43, 2.44, 2.74], "Ir": [2.73, 2.81, 2.89, 2.93, 2.94]}, "guest's Bader charge, e": -0.73, "guest's Bader volume, Å³": 16.0, "guest's moment, μB": 0.0, "relaxation volume, Å³": 0.3, "atoms around the guest (x y z from it, Å)": "Si -1.10 1.36 1.53; Si -1.63 -0.33 -1.70; Si 1.73 1.42 -0.91; Si 0.94 -0.22 2.23; Si -1.00 -1.81 1.29; Ir -0.33 -2.42 -1.22; Si 1.84 -1.93 -0.61; Ir 2.75 -0.13 0.59; Ir -2.83 -0.23 0.56; Ir -0.05 2.93 0.00; Ir -0.07 1.42 -2.57"}, "path": {"about": "Energies here are r²SCAN's with the quicker settings, over form A, which is the lowest with the final ones. These hops can be repeated without end, and each round advances the guest by 1.63 Å along [0 1 0] on average.", "forms": {"A": {"energy, eV": 0.0, "form": "The guest is on a site of Ir, 0.06 Å from its centre. Empty site: Ir (4.0 Å from the guest)."}, "B": {"energy, eV": 0.05, "form": "The guest is on a site of Ir, 0.05 Å from its centre. Empty site: Ir (4.5 Å from the guest)."}, "C": {"energy, eV": 0.09, "form": "The guest is on a site of Ir, 0.06 Å from its centre. Empty site: Ir (3.0 Å from the guest)."}, "D": {"energy, eV": 0.25, "form": "The guest is on a site of Ir, 0.1 Å from its centre. Empty site: Ir (3.4 Å from the guest)."}, "E": {"energy, eV": 2.44, "form": "The guest lies off the sites, 1.86 Å from the nearest. Empty sites: Ir (2.0 Å from the guest), Ir (2.0 Å from the guest)."}}, "hops": [{"from": "B", "to": "C", "in which": "an atom of Ir moves 2.62 Å", "top, eV": 2.94}, {"from": "C", "to": "D", "in which": "an atom of Ir moves 2.9 Å", "top, eV": 2.97}, {"from": "D", "to": "E", "in which": "the guest moves 2.13 Å", "top, eV": 2.7}, {"from": "E", "to": "D", "in which": "the guest moves 2.13 Å", "top, eV": 2.7}, {"from": "D", "to": "C", "in which": "an atom of Ir moves 2.9 Å", "top, eV": 2.97}, {"from": "C", "to": "C", "in which": "the guest moves 2.96 Å", "top, eV": 2.69}, {"from": "C", "to": "B", "in which": "an atom of Ir moves 2.62 Å", "top, eV": 2.94}]}, "notes_on_the_results": {"doubts": ["A host atom's hop limits the path, and atoms can take wrong sites well under its top. Cycles with two host atoms on wrong sites weren't tried, so the barrier is an upper bound."]}, "run_times": ["r²SCAN relaxation of the perfect supercell, in our DFT code (96 atoms): 40 s on 16 vCPUs (AMD EPYC).", "r²SCAN single points at the full cutoff, on the fine mesh with a search for lower electronic states, and on the coarse mesh, in our DFT code, 14 runs (95 to 96 atoms): 31 to 52 s each on one H100.", "single points in PBEsol, RPBE, optB86b-vdW, in our DFT code, 4 runs (95 to 96 atoms): 10 to 55 s each on one H100.", "relaxations of a reference crystal or molecule in each functional, in our DFT code, 8 runs (1 to 8 atoms): 8 to 105 s each on 8 vCPUs (AMD EPYC).", "a search for forms and paths with the learned potential PET-OMat-S 1.0, which only proposes structures (95 atoms): 699 s on 8 vCPUs (AMD EPYC).", "a stretch of the search for the lowest path, which is many r²SCAN relaxations and elastic bands, in our DFT code (95 atoms): 313 s on one H100.", "a search for single sites' forms with the learned potential PET-OMat-S 1.0, which only proposes structures, 2 runs (95 to 96 atoms): 45 to 237 s each on 4 vCPUs (Intel Xeon).", "r²SCAN relaxations of one site, in our DFT code, 2 runs (95 to 96 atoms): 61 to 151 s each on 8 vCPUs (AMD EPYC, AMD EPYC 9755)."]}